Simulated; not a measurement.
{"material": "amorphous Si₆₀B₄₀ oxynitride with 50% N", "nominal_atomic_percent": {"B": 16.39, "N": 29.51, "O": 29.51, "Si": 24.59}, "how_its_cells_were_made": "The learned potential PET-MAD-S 1.6 cooled 6 melts of about 100 atoms (starting temperature 3700 to 4400 K) at 100 to 120 K/ps, with its pressure corrected to DFT's, to 45% of their starting temperature, and then to 300 K in a few ps. VASP, in r²SCAN+rVV10 without spin, then relaxed each glass's atoms and volume at 0 K. Springs kept the hot anions from pairing. So fast a quench leaves more disorder than a real glass has, and the composition may really crystallise or unmix.", "caution": "Some of these results are doubtful; see the notes after them.", "cells": 6, "density": {"method": "The volume that VASP's r²SCAN+rVV10 gave after the learned potential's quench.", "known_error": "It was 4% from the measured density (root mean square) in 45 oxide glasses and dense films.", "g_per_cm3": 2.41}, "thermal_conductivity": {"method": "Calculated by the harmonic theory of Allen and Feldman, in r²SCAN+rVV10 without spin, by our plane-wave PAW DFT code. That relaxed each cell's atoms again at its volume, to 0.003 eV/Å, and found its force constants by perturbation theory, at 500 eV and Γ. They were interpolated to 4×4×4 wavevectors, with the long-ranged forces of the Born charges. A mode's diffusivity sums its couplings to the others by the heat flux, and we gave that sum's delta function a Gaussian's standard deviation of 1.9 to 2 meV, which is four spacings of the lower half of the modes. The modes have Bose–Einstein statistics, and the structure is frozen at every temperature. Anharmonicity, the long free paths of sound waves, any electrons' heat and a film's interfaces are left out.", "known_error": "It usually reads low, and it failed its check on films. For about 55 bulk oxide glasses at room temperature, it gave a median 0.8 of the measured value, and 0.65 to 1.1 for eight in ten. About a quarter of those were measured as diffusivities, which we multiplied by our own heat capacities. For 19 oxide and nitride films the median was 0.8 too, but that range was 0.5 to 1.6, and it predicted the changes between one laboratory's films no better than assuming none. In–Zn and In–Ga–Zn oxides read 0.45 to 0.75, and no oxide of Hf or Zr could be checked. Other temperatures are nearly unchecked, and the cold values can be much lower still, as Si₃N₄'s was at 100 K.", "numerical_tests": "In tests on three to fourteen oxide cells each, other k-points, a higher cutoff or HSE06 moved the value at 300 K by under 2%. Twice the atoms moved Al₂O₃'s by 2%, and SiO₂'s by −1 ± 8%. VASP's force constants, with our own sum, agreed within 3% in two cells.", "at_300_k_w_per_m_k": 0.95, "its_standard_error_over_the_cells": 0.03, "by_cell_at_300_k_w_per_m_k": {"1": 1.06, "2": 0.909, "3": 0.994, "4": 0.848, "5": 0.902, "6": 0.986}, "thermal_diffusivity_at_300_k_mm2_per_s": 0.521, "by_temperature_w_per_m_k": {"100 K": 0.385, "150 K": 0.585, "200 K": 0.739, "250 K": 0.858, "300 K": 0.95, "400 K": 1.08, "500 K": 1.16, "600 K": 1.22}}, "minimum_thermal_conductivity": {"method": "Cahill and Pohl's formula, for comparison, with the speeds of sound from Voigt's averages of VASP's r²SCAN+rVV10 elastic constants. For those a learned potential proposed how the ions follow a strain.", "known_error": "For about 75 oxides and nitrides, the value at 300 K was a median 1.0 times the measured one, and 0.7 to 1.6 for eight in ten. Such cells' Young's moduli average about a fifth under the measured ones, so the speeds are probably a tenth low.", "longitudinal_and_transverse_speeds_km_per_s": [7.77, 4.46], "at_300_k_w_per_m_k": 1.4, "at_high_temperature_w_per_m_k": 1.8}, "thermodynamics": {"method": "Our harmonic sums over the same r²SCAN+rVV10 modes of our DFT code, at constant volume.", "known_error": "They weren't checked against measurements. They leave out anharmonicity, expansion, the glass transition and the configurational entropy.", "heat_capacity_j_per_g_k": {"100 K": 0.22, "150 K": 0.375, "200 K": 0.519, "250 K": 0.646, "300 K": 0.756, "400 K": 0.931, "500 K": 1.05, "600 K": 1.14}, "vibrational_entropy_at_300_k_j_per_k_and_mole_of_atoms": 11.0, "zero_point_energy_mev_per_atom": 119.0}, "vibrations": {"method": "Our sums over the same harmonic r²SCAN+rVV10 modes and Allen–Feldman diffusivities of our DFT code, with the cells pooled. A participation ratio is 1 where all atoms share a mode's energy equally.", "known_error": "They weren't checked against measurements. In four cells of various glasses, VASP's wavenumbers agreed within about 5 cm⁻¹ (root mean square). So small a cell describes the lowest band poorly, and overstates a localised mode's participation ratio.", "columns": ["per cent of the modes", "their mean diffusivity in mm²/s", "per cent of the conductivity at 300 K", "their mean participation ratio at Γ", "per cent of the infrared intensity at Γ, by the Born charges of every cell"], "by_wavenumber_per_cm": {"0 to 100": [2.8, 1.073, 10.6, 0.26, 0.0], "100 to 200": [9.0, 0.74, 23.1, 0.42, 0.2], "200 to 300": [10.3, 0.634, 21.1, 0.43, 0.6], "300 to 400": [11.0, 0.529, 16.8, 0.45, 2.2], "400 to 500": [10.2, 0.436, 11.1, 0.44, 4.1], "500 to 600": [7.6, 0.366, 5.8, 0.39, 3.1], "600 to 700": [8.3, 0.33, 4.6, 0.31, 4.4], "700 to 800": [7.7, 0.275, 2.9, 0.32, 6.8], "800 to 900": [6.9, 0.194, 1.4, 0.25, 11.2], "900 to 1000": [6.2, 0.175, 0.9, 0.18, 13.3], "1000 to 1100": [6.3, 0.203, 0.8, 0.18, 15.8], "1100 to 1200": [4.5, 0.179, 0.4, 0.14, 9.4], "1200 to 1300": [3.5, 0.2, 0.2, 0.13, 9.9], "1300 to 1400": [2.8, 0.228, 0.2, 0.1, 9.3], "1400 to 1500": [1.7, 0.196, 0.1, 0.07, 4.7], "1500 to 1600": [0.5, 0.085, 0.0, 0.04, 1.5], "1600 to 1700": [0.1, 0.112, 0.0, null, 0.0], "1800 to 1900": [0.2, 0.026, 0.0, 0.02, 1.1], "1900 to 2000": [0.4, 0.087, 0.0, 0.03, 2.4]}}, "dielectric_response": {"method": "Perturbation theory in r²SCAN+rVV10 by our DFT code, on a shifted 2×2×2 mesh, with the ions' part from the harmonic modes at Γ. One soft mode can dominate that part in a cell, so these are medians over every cell.", "known_error": "These weren't themselves checked against measurements. In 356 oxide cells both constants were a median 2% above those of a method in VASP, whose static constant erred by about 25% against measured oxides. That one was 1.6 to 1.8 times too high for five of nine films with much La or Zr, and only 0.4 to 0.6 of the four highest measured constants, those of Nb₂O₅, SrTa₂O₆, LaLuO₃ and a bismuth borate.", "electronic_dielectric_constant": 2.94, "static_dielectric_constant": 5.29, "mean_born_charges_e": {"B": 2.06, "N": -2.07, "O": -1.76, "Si": 3.23}}, "notes_on_the_results": {"caution": ["In these cells, as last relaxed in r²SCAN+rVV10 by our DFT code, boron has only two neighbours within 2 Å at 11 of 99 sites. The learned potential's fast quench often leaves such atoms, which a real glass needn't have. In r²SCAN+rVV10, cells with them typically have a harmonic mode at 1,800 to 2,100 cm⁻¹, which cells without them lack."]}, "run_times": ["r²SCAN+rVV10 relaxation, perturbation theory with a field and Allen–Feldman sums in our DFT code, 6 runs (100 atoms): 281 to 370 s each on 16 vCPUs (AMD EPYC)."]}